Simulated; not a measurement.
{"formula": "Er2Ru3Ge5", "space_group": "Ibam", "property": "plasma frequency and Fermi velocity", "method": {"name": "r²SCAN", "program": "Our DFT code and BoltzTraP2 26.3.1", "known_error": "In our tests on 28 metals, its plasma frequencies missed the measured ones by 13% in the median and were mostly too high, most of all in the magnets Fe and FeSn, at 1.7 and 2.6 times the measured."}, "notes": ["BoltzTraP2 interpolated the bands from 13200 irreducible k-points. The sums over the Fermi surface are at 300 K, without spin–orbit coupling. The plasma frequency is Drude's, unscreened. All electrons are taken to have one mean free path λ, which isn't calculated. Correlations that make electrons heavier are left out.", "The remaining notes are on the crystal's structure and ground state.", "Er is calculated as trivalent, with its 4f electrons held in the core, so their moment and levels are left out. Its PAW file is pslibrary's, regenerated with an added f projector that was set by agreement with VASP."], "caution": "Some of these results are doubtful; see the notes after them.", "structure": {"cell": {"a": 9.764, "b": 12.407, "c": 5.707}, "sites": [["Er", "8j", 0.2308, 0.3596, 0], ["Ru", "4a", 0, 0, 0.25], ["Ru", "8j", 0.0915, 0.6478, 0], ["Ge", "4b", 0.5, 0, 0.25], ["Ge", "8g", 0, 0.2068, 0.25], ["Ge", "8j", 0.1758, 0.0877, 0]], "relaxed_in": "r²SCAN", "starting_structure": "a calculated one from the Materials Project"}, "values": {"plasma_frequency_eV": 1.48, "rms_fermi_velocity_1e5_m_per_s": 3.43, "resistivity_times_mean_free_path_1e-16_ohm_m2": 83.0, "lowest_plasma_frequency_eV": 0.78, "highest_plasma_frequency_eV": 1.97, "resistivity_times_mean_free_path_along_best_axis_1e-16_ohm_m2": 50.8, "resistivity_times_mean_free_path_along_worst_axis_1e-16_ohm_m2": 226}, "ground_state": {"method": "r²SCAN", "program": "our DFT code", "energy_above_hull_meV_per_atom": 0, "magnetic_order_without_4f_moments": "none"}, "notes_on_the_results": {"notes": ["The plasma frequency is 1.97 eV along c, 1.46 along a and 0.78 along b, with a root mean square of 1.48. On their own k-mesh, these sums have 0.12 states per eV and atom at the Fermi level.", "The resistivity times λ is 50.8 × 10⁻¹⁶ Ω m² along c, 83.0 along a and 226 along b, with a harmonic mean of 83.0.", "In this method it has few carriers, whose number rests on a slight overlap of the bands, so these figures are only rough.", "The remaining notes are on the crystal's structure and ground state.", "Learned potentials relaxed some other structures of this formula and put them higher, and DFT didn't calculate them, so one may still be lower."]}, "run_times": {"this_property": ["Our DFT code, r²SCAN single point with band energies, 31 runs (20 atoms, 144 k-points): from 20 s (bands at 51 k-points) to 3.2 min (bands at 1,015 k-points) on 16 vCPUs (AMD EPYC), summing to 65 min.", "BoltzTraP2, band interpolation and Boltzmann transport, 5 runs (20 atoms, 7 bands): from 2 s (51 irreducible k-points) to 19 s (1,926 irreducible k-points) on 4 vCPUs (AMD EPYC), summing to 30 s.", "BoltzTraP2, band interpolation and Boltzmann transport, 2 runs (20 atoms, 7 bands): 2.4 min (6,141 irreducible k-points) and 12 min (13,200 irreducible k-points) on 32 vCPUs.", "Together these used 25 vCPU-hours."]}}